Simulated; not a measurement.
{"formula": "CuAl2O4", "space_group": "Fd-3m", "property": "cell", "units": {"volume": "Å³ per atom", "a": "Å"}, "notes": ["A calculated cell leaves out zero-point and thermal expansion, unless its method names them.", "The starting structure is a calculated one from the Materials Project, with 14 atoms in the primitive cell.", "It is calculated as a normal spinel, with all the Cu on the tetrahedral sites. Real samples are partly inverted.", "The ground states with a U are in r²SCAN+U (U = 3 eV on Cu).", "Each ground state has the lowest of a few collinear magnetic orders, which needn't be the real crystal's.", "A method without structure_from relaxed the crystal itself. Its time sums all of its runs on this crystal, with any search of magnetic orders. A method with structure_from starts from that ground state, whose runs its time leaves out, and so does one with relaxed_again_from, which then relaxes the crystal by its own method. Runs on elements and free atoms, which many crystals share, are mostly left out too. Machines differ, so like runs' times can differ severalfold. K-points are counted before symmetry."], "notes_on_several_methods": [{"methods": ["LDA", "AM05", "BLYP", "PBE", "PBEsol", "revPBE", "RPBE", "BEEF-vdW", "optB86b-vdW", "optB88-vdW", "PBE+D3", "rev-vdW-DF2", "revPBE+D3", "rVV10", "vdW-DF-cx", "vdW-DF2", "vdW-DF3-opt2", "revTPSS", "r²SCAN in ABINIT 10.8.3"], "note": "The ground state's runs didn't search the filling of the open d or f shell, so a state of lower energy, perhaps with a gap, may have been missed."}], "calculated": {"learned potentials": [{"method": "MACE-MPA-0 (a learned potential that was trained on PBE), at its own relaxed structure and not DFT's", "program": "UPET 0.3.1; MACE 0.3.16; ASE 3.30", "calculation": "a look by learned potentials", "values": {"volume": 9.74}, "vCPU_hours": 0.53, "longest_run": "The learned potentials MACE-MPA-0, PET-MAD, PET-OMat and PET-OMATPES, relaxation in each (56 atoms): 98 s on 4 vCPUs (AMD EPYC)", "time_is_shared_with": ["PET-OMATPES", "PET-OMat"]}, {"method": "PET-OMat (a learned potential that was trained on PBE), at its own relaxed structure and not DFT's", "program": "UPET 0.3.1; MACE 0.3.16; ASE 3.30", "calculation": "a look by learned potentials", "values": {"volume": 9.69}, "vCPU_hours": 0.53, "longest_run": "The learned potentials MACE-MPA-0, PET-MAD, PET-OMat and PET-OMATPES, relaxation in each (56 atoms): 98 s on 4 vCPUs (AMD EPYC)", "time_is_shared_with": ["PET-OMATPES", "MACE-MPA-0"]}, {"method": "PET-OMATPES (a learned potential that was trained on r²SCAN), at its own relaxed structure and not DFT's", "program": "UPET 0.3.1; MACE 0.3.16; ASE 3.30", "calculation": "a look by learned potentials", "values": {"volume": 9.35}, "vCPU_hours": 0.53, "longest_run": "The learned potentials MACE-MPA-0, PET-MAD, PET-OMat and PET-OMATPES, relaxation in each (56 atoms): 98 s on 4 vCPUs (AMD EPYC)", "time_is_shared_with": ["PET-OMat", "MACE-MPA-0"]}], "the local density approximation": [{"method": "LDA", "program": "our DFT code", "values": {"volume": 9.12, "a": 7.992}, "magnetic_order": "ferromagnetic", "vCPU_hours": 0.33, "longest_run": "Our DFT code, LDA single point (14 atoms, 9×9×9 k-mesh, spin-polarised): 26 s on 4 vCPUs (Intel Xeon)"}], "GGAs": [{"method": "AM05", "program": "VASP 6.6.1", "values": {"volume": 9.45, "a": 8.088}, "magnetic_order": "ferromagnetic"}, {"method": "BLYP", "program": "our DFT code", "values": {"volume": 9.94, "a": 8.227}, "magnetic_order": "ferromagnetic", "vCPU_hours": 0.55, "longest_run": "Our DFT code, BLYP single point (56 atoms, 32 k-points, spin-polarised, light settings): 52 s on 16 vCPUs (Intel Xeon)"}, {"method": "PBE", "program": "VASP 6.6.1", "values": {"volume": 9.72, "a": 8.166}, "magnetic_order": "ferromagnetic"}, {"method": "PBE", "program": "our DFT code", "values": {"volume": 9.72, "a": 8.164}, "magnetic_order": "ferromagnetic", "vCPU_hours": 0.36, "longest_run": "Our DFT code, PBE single point (14 atoms, 9×9×9 k-mesh, spin-polarised): 35 s on 4 vCPUs (Intel Xeon)"}, {"method": "PBEsol", "program": "our DFT code", "values": {"volume": 9.42, "a": 8.079}, "magnetic_order": "ferromagnetic", "vCPU_hours": 0.41, "longest_run": "Our DFT code, PBEsol single point (28 atoms, 108 k-points, spin-polarised, light settings): 38 s on 4 vCPUs (Intel Xeon)"}, {"method": "PBEsol", "program": "VASP 6.6.1", "values": {"volume": 9.43, "a": 8.082}, "magnetic_order": "ferromagnetic"}, {"method": "revPBE", "program": "our DFT code", "values": {"volume": 9.91, "a": 8.219}, "magnetic_order": "ferromagnetic", "vCPU_hours": 0.38, "longest_run": "Our DFT code, revPBE single point (14 atoms, 9×9×9 k-mesh, spin-polarised): 40 s on 4 vCPUs (Intel Xeon)"}, {"method": "RPBE", "program": "our DFT code", "values": {"volume": 9.98, "a": 8.238}, "magnetic_order": "ferromagnetic", "vCPU_hours": 0.3, "longest_run": "Our DFT code, RPBE single point (14 atoms, 9×9×9 k-mesh, spin-polarised): 45 s on 4 vCPUs (Intel Xeon)"}], "GGAs with dispersion forces": [{"method": "BEEF-vdW", "program": "VASP 6.6.1", "values": {"volume": 9.8, "a": 8.187}, "magnetic_order": "ferromagnetic"}, {"method": "optB86b-vdW", "program": "VASP 6.6.1", "values": {"volume": 9.56, "a": 8.12}, "magnetic_order": "ferromagnetic"}, {"method": "optB88-vdW", "program": "VASP 6.6.1", "values": {"volume": 9.63, "a": 8.139}, "magnetic_order": "ferromagnetic"}, {"method": "PBE+D3", "program": "our DFT code", "values": {"volume": 9.52, "a": 8.107}, "magnetic_order": "ferromagnetic", "vCPU_hours": 0.3, "longest_run": "Our DFT code, PBE+D3 single point (14 atoms, 9×9×9 k-mesh, spin-polarised): 27 s on 4 vCPUs (Intel Xeon)"}, {"method": "rev-vdW-DF2", "program": "VASP 6.6.1", "values": {"volume": 9.58, "a": 8.125}, "magnetic_order": "ferromagnetic"}, {"method": "revPBE+D3", "program": "our DFT code", "values": {"volume": 9.5, "a": 8.104}, "magnetic_order": "ferromagnetic", "vCPU_hours": 0.48, "longest_run": "Our DFT code, revPBE+D3 single point (14 atoms, 9×9×9 k-mesh, spin-polarised): 36 s on 4 vCPUs (Intel Xeon)"}, {"method": "rVV10", "program": "VASP 6.6.1", "values": {"volume": 9.81, "a": 8.189}, "magnetic_order": "ferromagnetic"}, {"method": "vdW-DF-cx", "program": "VASP 6.6.1", "values": {"volume": 9.5, "a": 8.103}, "magnetic_order": "ferromagnetic"}, {"method": "vdW-DF2", "program": "VASP 6.6.1", "values": {"volume": 10.12, "a": 8.276}, "magnetic_order": "ferromagnetic"}, {"method": "vdW-DF3-opt2", "program": "VASP 6.6.1", "values": {"volume": 9.54, "a": 8.113}, "magnetic_order": "ferromagnetic"}], "meta-GGAs": [{"method": "LAK", "program": "VASP 6.6.1", "values": {"volume": 9.59, "a": 8.128}, "magnetic_order": "ferromagnetic, undecided"}, {"method": "MS2", "program": "VASP 6.6.1", "values": {"volume": 9.34}, "magnetic_order": "antiferromagnetic"}, {"method": "revTPSS", "program": "VASP 6.6.1", "values": {"volume": 9.47}, "magnetic_order": "ferromagnetic"}, {"method": "r²SCAN", "program": "VASP 6.6.1", "values": {"volume": 9.31}, "magnetic_order": "antiferromagnetic"}, {"method": "r²SCAN+D3", "program": "our DFT code", "values": {"volume": 9.23}, "magnetic_order": "antiferromagnetic", "vCPU_hours": 2.8, "longest_run": "Our DFT code, r²SCAN+D3 relaxation (56 atoms, 180 k-points, spin-polarised, 5 steps): 1.9 min on 16 vCPUs (AMD EPYC)"}, {"method": "r²SCAN+D4", "program": "our DFT code", "values": {"volume": 9.25}, "magnetic_order": "antiferromagnetic", "vCPU_hours": 3.5, "longest_run": "Our DFT code, r²SCAN+D4 relaxation (56 atoms, 80 k-points, spin-polarised, 11 steps): 2.9 min on 16 vCPUs (AMD EPYC)"}, {"method": "r²SCAN+rVV10", "program": "our DFT code", "values": {"volume": 9.26}, "magnetic_order": "antiferromagnetic", "vCPU_hours": 3.0, "longest_run": "Our DFT code, r²SCAN+rVV10 relaxation (56 atoms, 80 k-points, spin-polarised, 5 steps): 2.0 min on 16 vCPUs (Intel Xeon)"}, {"method": "SCAN", "program": "VASP 6.6.1", "values": {"volume": 9.36, "a": 8.062}, "magnetic_order": "antiferromagnetic, undecided"}], "functionals with a Hubbard U": [{"method": "r²SCAN+U", "program": "our DFT code", "values": {"volume": 9.34}, "magnetic_order": "antiferromagnetic", "vCPU_hours": 0.87, "longest_run": "Our DFT code, r²SCAN+U relaxation (14 atoms, 5×5×5 k-mesh, spin-polarised, 11 steps): 1.8 min on 4 vCPUs (Intel Xeon Platinum 8488C)"}], "hybrid functionals": [{"method": "B3LYP", "program": "our DFT code", "values": {"volume": 9.62, "a": 8.137}, "magnetic_order": "antiferromagnetic", "vCPU_hours": 3.7, "longest_run": "Our DFT code, B3LYP relaxation (28 atoms, 32 k-points, spin-polarised, 8 steps): 2.0 min on 16 vCPUs (AMD EPYC)"}, {"method": "HSE06", "program": "our DFT code", "values": {"volume": 9.42, "a": 8.081}, "magnetic_order": "antiferromagnetic", "vCPU_hours": 3.6, "longest_run": "Our DFT code, HSE06 single point (28 atoms, 32 k-points, spin-polarised): 2.6 min on 16 vCPUs (Intel Xeon)"}, {"method": "HSE06+D3", "program": "our DFT code", "values": {"volume": 9.22, "a": 8.022}, "magnetic_order": "antiferromagnetic", "vCPU_hours": 3.7, "longest_run": "Our DFT code, HSE06+D3 relaxation (28 atoms, 32 k-points, spin-polarised, 7 steps): 2.7 min on 16 vCPUs (AMD EPYC)"}, {"method": "HSEsol", "program": "our DFT code", "values": {"volume": 9.23, "a": 8.025}, "magnetic_order": "antiferromagnetic", "vCPU_hours": 5.7, "longest_run": "Our DFT code, HSEsol relaxation (28 atoms, 32 k-points, spin-polarised, 5 steps): 7.0 min on 16 vCPUs (AMD EPYC)"}, {"method": "PBE0", "program": "our DFT code", "values": {"volume": 9.42, "a": 8.08}, "magnetic_order": "antiferromagnetic", "vCPU_hours": 3.7, "longest_run": "Our DFT code, PBE0 single point (28 atoms, 32 k-points, spin-polarised): 2.2 min on 16 vCPUs (Intel Xeon)"}, {"method": "r²SCAN0", "program": "our DFT code", "values": {"volume": 9.25, "a": 8.032}, "magnetic_order": "antiferromagnetic", "vCPU_hours": 5.2, "longest_run": "Our DFT code, r²SCAN0 relaxation (14 atoms, 4×4×4 k-mesh, spin-polarised, 5 steps): 5.0 min on 16 vCPUs (AMD EPYC)"}, {"method": "r²SCANh", "program": "our DFT code", "values": {"volume": 9.35, "a": 8.06}, "magnetic_order": "antiferromagnetic", "vCPU_hours": 5.3, "longest_run": "Our DFT code, r²SCANh relaxation (28 atoms, 32 k-points, spin-polarised, 5 steps): 6.9 min on 16 vCPUs (AMD EPYC)"}]}, "without_a_value": [{"methods": ["r²SCAN-L in VASP"], "why": "Our set-up doesn't run it."}, {"methods": ["OFR2 in VASP"], "why": "Our set-up doesn't run it."}], "notes_on_the_results": {"notes_on_several_methods": [{"methods": ["MS2", "revTPSS", "r²SCAN in VASP 6.6.1", "r²SCAN+D3", "r²SCAN+D4", "r²SCAN+rVV10", "r²SCAN+U"], "note": "Its relaxed structure has space group I4_1/amd."}]}}